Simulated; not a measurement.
{"series": "On bare monoclinic ZrO₂(-111), one Zr atom takes 2 of an anionic ligand", "what_changes": "the ligand", "about": "These values are gathered from the members' own records, and the series may have further members that aren't given here. A pair of members is compared in the methods that have both. The methods disagree on it if two put it in opposite orders, each by more than any stated margin, and it's otherwise too close to tell if one is within that margin. Signs are counted likewise. A percentage is null where the mean size is within the margin. Agreement between methods doesn't show that they're right.", "quantities": [{"quantity": "the energy to take up the last ligand from its acid, in eV", "methods_and_checks": ["A model of a step in thermal atomic layer etching. Materials and reagents are varied systematically, so this pair needn't be a known or workable etch. Each value is the energy of its equation's right side less the left, so a large positive one is a very unfavourable step. What isn't in square brackets is a gas. Each gas is the one written molecule, though some would condense or form dimers, as those of Al and Ga do strongly. Plane-wave PAW DFT, with no zero-point terms. Learned potentials proposed the structures, r²SCAN+rVV10 converged them, and any other method is a single point on those. RPBE has no dispersion term, so can put a state that dispersion binds, as it does a large adsorbed molecule, far too high. This sort missed our check against whether acetylacetone etches oxide powders continuously, a little or not at all, which tests only an order. Over 9 cases, the energy of an atom's whole removal from one flat face in r²SCAN+rVV10 put 7 of 20 like pairs (35%) in the measured order, where the mark was 75% and chance gives 50%. So these energies alone don't tell which oxides an acid etches. No other acid was tested. Split afterwards, 4 of 6 pairs of one valence were right, but only 3 of the other 14. The likely reason is that these energies lack the entropy of the gas that is used up, and so favour a metal that takes more ligands. With two or more ligands on the atom, one search alone can miss a far lower form. "], "members": [{"member": "CF₃COO", "note": "[Zr with 1 CF₃COO, 1 H] + CF₃COOH → [Zr with 2 CF₃COO, 2 H]. With 2 CF₃COO, 1 of the surface's own O has changed site. That state's energy includes this, on which the methods can differ much. By a learned potential, the surface with 2 CF₃COO on its Zr atom and 2 H on its O atoms is metastable by about 0.7 eV.", "r²SCAN+rVV10": -2.23, "HSE06-D3(BJ)": -2.04, "rev-vdW-DF2": -1.85, "RPBE": -0.53, "ωB97M-V": -2.35}, {"member": "CH₃COO", "note": "[Zr with 1 CH₃COO, 1 H] + CH₃COOH → [Zr with 2 CH₃COO, 2 H]. With 2 CH₃COO, 1 of the surface's own O has changed site. That state's energy includes this, on which the methods can differ much. By a learned potential, the surface with 2 CH₃COO on its Zr atom and 2 H on its O atoms is metastable by about 0.6 eV.", "r²SCAN+rVV10": -2.08, "HSE06-D3(BJ)": -1.94, "rev-vdW-DF2": -1.74, "RPBE": -0.49, "ωB97M-V": -2.2}, {"member": "HCOO", "note": "[Zr with 1 HCOO, 1 H] + HCOOH → [Zr with 2 HCOO, 2 H]. With 2 HCOO, 1 of the surface's own O has changed site. That state's energy includes this, on which the methods can differ much. By a learned potential, the surface with 2 HCOO on its Zr atom and 2 H on its O atoms is metastable by about 0.6 eV.", "r²SCAN+rVV10": -2.01, "HSE06-D3(BJ)": -1.83, "rev-vdW-DF2": -1.66, "RPBE": -0.52, "ωB97M-V": -2.11}, {"member": "Me₂amd", "note": "[Zr with 1 Me₂amd, 1 H] + H(Me₂amd) → [Zr with 2 Me₂amd, 2 H]. With 2 Me₂amd, 1 of the surface's own O has changed site. That state's energy includes this, on which the methods can differ much. Me₂amd is N,N'-dimethylacetamidinate. By a learned potential, the surface with 2 Me₂amd on its Zr atom and 2 H on its O atoms is metastable by about 0.7 eV.", "r²SCAN+rVV10": -1.42, "HSE06-D3(BJ)": -1.59, "rev-vdW-DF2": -1.17, "RPBE": 0.6, "ωB97M-V": -1.56}, {"member": "OCH₃", "note": "[Zr with 1 OCH₃, 1 H] + CH₃OH → [Zr with 2 OCH₃, 2 H]. With 1 OCH₃, a ligand is mainly bonded to a neighbouring Zr atom. With 2 OCH₃, 1 of the surface's own O has changed site. That state's energy includes this, on which the methods can differ much. With 2 OCH₃, a ligand is mainly bonded to a neighbouring Zr atom.", "r²SCAN+rVV10": -1.54, "HSE06-D3(BJ)": -1.46, "rev-vdW-DF2": -1.32, "RPBE": -0.41, "ωB97M-V": -1.61}, {"member": "OiPr", "note": "[Zr with 1 OiPr, 1 H] + iPrOH → [Zr with 2 OiPr, 2 H]. With 1 OiPr, a ligand is mainly bonded to a neighbouring Zr atom. With 2 OiPr, 1 of the surface's own O has changed site. That state's energy includes this, on which the methods can differ much. With 2 OiPr, a ligand is mainly bonded to a neighbouring Zr atom. OiPr is isopropoxide.", "r²SCAN+rVV10": -1.67, "HSE06-D3(BJ)": -1.65, "rev-vdW-DF2": -1.41, "RPBE": -0.09, "ωB97M-V": -1.79}, {"member": "SCH₃", "note": "[Zr with 1 SCH₃, 1 H] + CH₃SH → [Zr with 2 SCH₃, 2 H]. With 2 SCH₃, 1 of the surface's own O has changed site. That state's energy includes this, on which the methods can differ much.", "r²SCAN+rVV10": -1.41, "HSE06-D3(BJ)": -1.56, "rev-vdW-DF2": -1.19, "RPBE": -0.17, "ωB97M-V": -1.47}, {"member": "acac", "note": "[Zr with 1 acac, 1 H] + Hacac → [Zr with 2 acac, 2 H]. With 2 acac, 1 of the surface's own O has changed site. That state's energy includes this, on which the methods can differ much. acac is acetylacetonate. By a learned potential, the surface with 2 acac on its Zr atom and 2 H on its O atoms is metastable by about 0.4 eV. Its own record lists a doubt.", "r²SCAN+rVV10": -2.16, "HSE06-D3(BJ)": -2.27, "rev-vdW-DF2": -1.82, "RPBE": -0.18, "ωB97M-V": -2.33}, {"member": "acnac", "note": "[Zr with 1 acnac, 1 H] + Hacnac → [Zr with 2 acnac, 2 H]. With 2 acnac, 1 of the surface's own O has changed site. That state's energy includes this, on which the methods can differ much. acnac is 4-iminopent-2-en-2-olate. By a learned potential, the surface with 2 acnac on its Zr atom and 2 H on its O atoms is metastable by about 0.2 eV.", "r²SCAN+rVV10": -1.68, "HSE06-D3(BJ)": -1.8, "rev-vdW-DF2": -1.38, "ωB97M-V": -1.87}, {"member": "dmae", "note": "[Zr with 1 dmae, 1 H] + Hdmae → [Zr with 2 dmae, 2 H]. With 1 dmae, 1 of the surface's own O has changed site. That state's energy includes this, on which the methods can differ much. With 2 dmae, 1 of the surface's own O has changed site. That state's energy includes this, on which the methods can differ much. dmae is 2-dimethylaminoethoxide. Its own record lists a doubt.", "r²SCAN+rVV10": -1.96, "HSE06-D3(BJ)": -2.07, "rev-vdW-DF2": -1.62, "ωB97M-V": -2.13}, {"member": "hfac", "note": "[Zr with 1 hfac, 1 H] + Hhfac → [Zr with 2 hfac, 2 H]. With 2 hfac, 1 of the surface's own O has changed site. That state's energy includes this, on which the methods can differ much. hfac is hexafluoroacetylacetonate. By a learned potential, the surface with 2 hfac on its Zr atom and 2 H on its O atoms is metastable by about 0.7 eV.", "r²SCAN+rVV10": -2.34, "HSE06-D3(BJ)": -2.24, "rev-vdW-DF2": -1.92, "RPBE": -0.16, "ωB97M-V": -2.43}, {"member": "tfac", "note": "[Zr with 1 tfac, 1 H] + Htfac → [Zr with 2 tfac, 2 H]. With 2 tfac, 1 of the surface's own O has changed site. That state's energy includes this, on which the methods can differ much. tfac is trifluoroacetylacetonate. By a learned potential, the surface with 2 tfac on its Zr atom and 2 H on its O atoms is metastable by about 0.4 eV.", "r²SCAN+rVV10": -2.25, "HSE06-D3(BJ)": -2.27, "rev-vdW-DF2": -1.88, "RPBE": -0.19, "ωB97M-V": -2.41}]}]}